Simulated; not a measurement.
{"formula": "C6H10FNO4", "space_group": "P-1", "property": "refractive index and optical absorption", "method": {"name": "r²SCAN+rVV10 by independent particles, moved to HSE06's gap, without excitons, local fields, phonons or spin–orbit coupling", "program": "dft", "known_error": "In our tests on three crystals of molecules or rare-gas atoms the refractive index was 6 to 9% too high, partly because their relaxed cells are denser than the measured ones."}, "notes": ["Local fields, which are strong in a molecule or a molecular ion, would lower the index most along its bonds, and can halve the birefringence, though they hardly changed a carbonate's.", "The onsets rest on HSE06's gap, which is too narrow in such crystals, and leave out excitons, which lower a real edge and so take back much of that error, or reverse it. In our two tests, that gap lay 0.3 and 0.4 eV above the measured edge of absorption.", "Coordinates of k are in the reciprocal axes of the conventional cell.", "The remaining notes are on the crystal's structure and ground state.", "In a crystal of molecules, the gap in r²SCAN+rVV10 was typically 35 to 45% narrower than by G₀W₀ in our tests."], "values": {"refractive_index_at_long_wavelengths": 1.57, "electronic_permittivity": 2.47, "refractive_index_at_589_nm": 1.59, "refractive_index_at_589_nm_by_polarisation": {"at 54° from c": 1.53, "at 37° from c": 1.56, "at 19° from a": 1.67}, "birefringence_at_long_wavelengths": 0.133, "birefringence_at_589_nm": 0.143, "abbe_number": 56, "onset_of_direct_absorption_at_1_per_μm_eV": 6.21, "onset_above_band_gap_eV": 0.04, "onset_of_direct_absorption_at_10_per_μm_eV": 6.29, "direct_absorption_at_589_nm_per_μm": 0, "efficiency_of_an_ideal_solar_cell_0.5_μm_thick_by_direct_absorption_percent": 0.0}, "structure": {"cell": {"a": 6.412, "b": 6.501, "c": 9.544, "alpha": 99.09, "beta": 100.34, "gamma": 100.61}, "sites": [["C", "2i", 0.069, 0.0469, 0.2753], ["C", "2i", 0.19, 0.6254, 0.8877], ["C", "2i", 0.2685, 0.7945, 0.334], ["C", "2i", 0.3012, 0.1334, 0.2598], ["C", "2i", 0.4072, 0.9421, 0.259], ["C", "2i", 0.4101, 0.8247, 0.1083], ["H", "2i", 0.0382, 0.2273, 0.6253], ["H", "2i", 0.0113, 0.1628, 0.3454], ["H", "2i", 0.0462, 0.0031, 0.8293], ["H", "2i", 0.0171, 0.5788, 0.8404], ["H", "2i", 0.2456, 0.5003, 0.5146], ["H", "2i", 0.2737, 0.7256, 0.825], ["H", "2i", 0.2596, 0.4858, 0.8948], ["H", "2i", 0.3079, 0.2052, 0.1647], ["H", "2i", 0.3903, 0.3894, 0.611], ["H", "2i", 0.3898, 0.2509, 0.3566], ["O", "2i", 0.2083, 0.7453, 0.0328], ["O", "2i", 0.2452, 0.419, 0.5922], ["O", "2i", 0.325, 0.6382, 0.3761], ["O", "2i", 0.4266, 0.1928, 0.9343], ["N", "2i", 0.0877, 0.8616, 0.3412], ["F", "2i", 0.3806, 0.0036, 0.6616]], "relaxed_in": "r²SCAN+rVV10", "starting_structure": "a measured one from the Crystallography Open Database"}, "ground_state": {"method": "r²SCAN+rVV10", "program": "dft", "energy_above_hull_meV_per_atom": 204, "magnetic_order": "none"}, "notes_on_the_results": {"notes": ["Every transition is moved up by 1.15 eV, which makes the least direct gap 6.18 eV, as in HSE06. That is also its band gap, to within 0.02 eV.", "The transition across r²SCAN+rVV10's least direct gap, at the zone-boundary point k = (0, 0, 0.5), is forbidden or nearly so: its Kane energy 2|p|²/m is under 0.01 eV. No transition at that point up to 3.0 eV higher has a mean Kane energy of 1 eV.", "Some polarisation reaches 1 per μm at 6.20 eV, and at 6.84 eV all of them do, a spread of 0.64 eV. The first polarisation lies at 43° from b and the last at 50° from a, 75° apart.", "Up to 13 eV, the mean ε₂, smoothed by 0.1 eV, has 5 peaks, of which the lowest in energy and the most prominent are 1.3 at 6.5 eV, 2.1 at 7.0 eV, 1.1 at 7.6 eV and 1.2 at 8.5 eV.", "The remaining notes are on the crystal's structure and ground state.", "Its volume ends 6% smaller than in the measured structure from which it began. The calculation leaves out thermal and zero-point expansion."]}, "run_times": {"this_property": ["HSE06 single point with band energies (44 atoms, 18 k-points, bands at 7 k-points): 24 s on 16 vCPUs (AMD EPYC).", "r²SCAN+rVV10 single point with independent-particle optics (44 atoms, 60 k-points, 168 bands, k·p interpolation between the k-points): 41 s on 16 vCPUs (AMD EPYC).", "r²SCAN+rVV10 single point with independent-particle optics (44 atoms, 60 k-points, 1 k-point for the optics, 68 empty bands): 22 s on 16 vCPUs (AMD EPYC).", "Together these used 23 vCPU-minutes."]}}